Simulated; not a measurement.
{"material": "amorphous Ge₃₄As₃₃Se₃₃", "family": "selector and phase-change alloys", "design": {"base": "Ge", "second": "Se", "second_percent": 33, "third": "As", "third_percent": 33, "fourth": null, "fourth_percent": 0}, "nominal_atomic_percent": {"As": 33.0, "Ge": 34.0, "Se": 33.0}, "method": "One cell of this glass, which learned potentials quenched from the melt and DFT then relaxed. One cell's values scatter about the glass's. The melts were cooled under a load, which was chosen to bring six trial glasses near their measured densities. So fast a quench leaves more disorder than a real glass has, and the composition may really crystallise or unmix. VASP then calculated the cells in r²SCAN+rVV10 at one k-point, without spin. A cell counts as relaxed if no force is over 0.15 eV/Å. A learned potential proposes how the ions follow a strain or a field, and directions in which it slides are pinned. That can leave one cell's modulus a fifth too high. The moduli are Voigt's averages, an upper bound. Neighbours are counted within 0.4 Å of the sum of their covalent radii but not across four-membered rings, and their means are over the atoms. The mean bond length averages each kind of bond's median. The formation energy is from the elements' crystals and molecules, whose runs had their own cutoff and k-meshes, with no correction. The electrons' responses are plain r²SCAN's. The spectrum is of independent electrons on a finer mesh, with the empty bands raised by HSE06's shift. Tauc's line is fitted where α is 100,000 to 400,000 per cm. The index is at 1550 nm, from that spectrum alone. The index leaves out the defects' absorption, below the Tauc gap or under 0.25 eV in r²SCAN. A nearly gapless cell's index can be a fifth from the others'.", "check_against_measurements": {"summary": "Against measurements on chalcogenide films and glasses, this method's mean error, and its root-mean-square error in a change, were: density 3% low and 4% (32 cases, and 1 with no value); Young's modulus 14% low and 20% (32 cases); index 7% high and 11% (18 cases); dielectric constant κ 4% high and 24% (8 cases, and 2 with no value); Tauc gap 22% low and 29% (27 cases). Over amorphous materials of all sorts, they were 1% high and 2% for 50 bond lengths, and 1% high and 13% for 53 coordination numbers. Between like materials the Tauc gap did no better than predicting no change. There were too few cases to judge dielectric constant κ. No formation energy or thermal conductivity was compared.", "properties": {"density": {"bar": "met", "least_change_taken_as_resolved": "10%"}, "Young's modulus": {"bar": "missed, with an error in a change of 20%, against a bar of 13% and 44% for predicting no change", "least_change_taken_as_resolved": "22%"}, "refractive index": {"bar": "missed, with an error in a change of 11%, against a bar of 3.5% and 22% for predicting no change", "least_change_taken_as_resolved": "13%"}, "mean bond length": {"bar": "missed, with an error in a change of 2.7% among films, against a bar of 2% and 22% for predicting no change", "least_change_taken_as_resolved": "4%"}, "mean coordination number": {"bar": "missed, with an error in a change of 13% (15% among films), against a bar of 10% and 69% for predicting no change", "least_change_taken_as_resolved": "17%"}}, "failed": {"Tauc gap, between like materials": "an error in a change of 29%, against a bar of 9% and 24% for predicting no change"}}, "atoms_in_the_cell": {"As": 34, "Ge": 35, "Se": 34}, "density_g_per_cm3": 4.639, "youngs_modulus_gpa": 29.117, "mean_coordination": 2.99, "mean_bond_length_angstrom": 2.45, "formation_energy_ev_per_atom": -0.034, "bulk_modulus_gpa": 20.719, "shear_modulus_gpa": 11.502, "failures": [], "structure_from_the_learned_potential": {"cubic_cell_side_angstrom": 14.036, "positions_angstrom": {"As": [[4.252, 4.135, 5.91], [7.669, 3.846, 10.997], [3.664, 8.151, 2.092], [11.536, 6.355, 10.846], [1.481, 12.315, 2.037], [11.261, 5.068, 2.784], [0.751, 9.839, 11.025], [0.689, 5.992, 1.952], [3.104, 6.142, 5.023], [6.227, 10.837, 2.704], [12.911, 6.781, 3.444], [5.152, 4.874, 1.487], [0.743, 9.149, 0.488], [11.439, 8.357, 0.434], [4.308, 0.985, 7.654], [2.674, 8.368, 7.87], [6.417, 7.354, 10.392], [5.58, 2.438, 9.229], [2.878, 3.041, 10.905], [0.317, 13.22, 0.024], [1.403, 5.936, 6.801], [13.276, 7.014, 9.132], [8.337, 5.883, 9.75], [12.964, 9.502, 9.423], [8.179, 5.016, 13.078], [8.768, 13.584, 13.305], [11.61, 6.698, 7.229], [4.312, 8.028, 6.094], [0.986, 7.796, 12.457], [3.574, 12.189, 0.718], [2.14, 3.577, 7.07], [10.057, 9.555, 12.801], [11.605, 11.442, 12.85], [7.296, 8.601, 14.005]], "Ge": [[13.239, 5.683, 5.649], [9.323, 7.697, 3.691], [10.964, 8.728, 10.661], [3.072, 9.804, 0.353], [9.814, 2.567, 11.013], [5.229, 4.584, 8.119], [10.08, 0.083, 11.261], [6.144, 13.361, 8.189], [13.971, 10.966, 13.125], [9.743, 1.475, 0.477], [3.39, 9.383, 4.245], [6.11, 10.568, 12.95], [6.387, 6.67, 12.77], [6.068, 12.5, 0.763], [12.772, 6.951, 12.888], [6.045, 8.478, 2.057], [1.75, 0.522, 2.858], [7.984, 2.755, 8.102], [8.327, 11.356, 3.858], [2.543, 13.764, 13.141], [8.024, 13.992, 6.363], [0.765, 9.645, 6.901], [11.381, 12.462, 7.953], [13.195, 2.0, 10.267], [1.391, 3.77, 2.724], [13.824, 12.548, 9.208], [2.712, 0.92, 9.576], [6.802, 3.469, 0.363], [3.125, 10.522, 9.202], [3.46, 2.092, 13.185], [0.947, 2.866, 5.076], [10.481, 12.479, 0.731], [3.425, 3.161, 1.48], [7.128, 11.314, 10.573], [10.357, 10.239, 7.171]], "Se": [[0.426, 0.923, 8.497], [1.068, 0.495, 5.102], [7.4, 2.191, 5.843], [1.059, 9.632, 4.47], [11.792, 8.726, 5.972], [12.504, 0.088, 11.522], [4.585, 11.492, 4.296], [4.431, 6.178, 9.719], [8.272, 2.564, 1.988], [10.904, 3.051, 13.123], [11.354, 3.084, 9.244], [7.817, 13.621, 4.013], [10.436, 0.146, 6.605], [9.794, 5.439, 4.638], [4.051, 9.444, 12.267], [5.656, 10.995, 8.465], [4.047, 1.246, 2.739], [1.724, 11.865, 7.521], [9.299, 8.926, 8.932], [10.044, 10.703, 2.333], [8.256, 10.233, 5.944], [4.271, 5.728, 13.447], [2.744, 12.964, 10.907], [0.541, 3.545, 11.389], [9.928, 6.628, 1.301], [7.486, 5.313, 7.567], [9.836, 12.234, 9.814], [6.932, 7.033, 3.656], [13.363, 5.04, 0.201], [5.814, 1.66, 13.116], [11.279, 0.34, 1.901], [12.693, 3.355, 5.485], [0.249, 1.971, 1.659], [6.706, 13.763, 10.485]]}}, "structure_relaxed_by_dft": {"cubic_cell_side_angstrom": 14.066, "positions_angstrom": {"As": [[4.278, 4.259, 5.91], [7.603, 3.851, 11.026], [3.689, 8.203, 2.017], [11.598, 6.337, 10.951], [1.537, 12.332, 1.998], [11.368, 5.099, 2.779], [0.848, 9.833, 11.04], [0.752, 6.071, 2.007], [3.164, 6.265, 4.987], [6.207, 10.883, 2.709], [12.958, 6.885, 3.439], [5.131, 4.874, 1.551], [0.885, 9.184, 0.454], [11.57, 8.341, 0.481], [4.206, 1.054, 7.576], [3.221, 8.453, 7.925], [6.301, 7.386, 10.441], [5.485, 2.459, 9.175], [2.777, 3.049, 10.841], [0.325, 13.193, 0.01], [1.474, 6.112, 6.77], [13.356, 6.949, 9.221], [8.3, 5.942, 9.881], [13.103, 9.436, 9.395], [8.156, 5.02, 13.101], [8.711, 13.648, 13.445], [11.684, 6.743, 7.259], [4.564, 8.106, 5.924], [1.081, 7.794, 12.472], [3.631, 12.313, 0.674], [2.153, 3.736, 7.066], [10.162, 9.512, 12.902], [11.629, 11.447, 12.939], [7.411, 8.646, 0.047]], "Ge": [[13.35, 5.812, 5.634], [9.4, 7.688, 3.681], [11.093, 8.737, 10.723], [3.217, 9.915, 0.264], [9.791, 2.583, 11.082], [5.186, 4.65, 8.174], [9.979, 0.057, 11.364], [5.949, 13.378, 8.054], [14.01, 10.926, 13.109], [9.723, 1.493, 0.552], [3.391, 9.397, 4.196], [6.431, 10.698, 12.967], [6.426, 6.771, 12.854], [6.184, 12.553, 0.782], [12.899, 6.959, 12.937], [6.085, 8.493, 2.089], [1.713, 0.538, 2.842], [7.88, 2.84, 8.099], [8.269, 11.384, 3.944], [2.505, 13.836, 13.098], [7.876, 0.039, 6.447], [1.006, 9.372, 7.183], [11.204, 12.414, 8.15], [13.153, 1.903, 10.299], [1.381, 3.79, 2.724], [13.852, 12.414, 9.161], [2.643, 0.916, 9.537], [6.77, 3.491, 0.376], [3.482, 10.778, 8.871], [3.451, 2.142, 13.11], [1.016, 2.921, 5.074], [10.442, 12.477, 0.785], [3.371, 3.189, 1.397], [7.123, 11.118, 10.373], [10.303, 10.209, 7.242]], "Se": [[0.339, 0.874, 8.502], [1.112, 0.538, 5.117], [7.361, 2.297, 5.821], [1.073, 9.331, 4.702], [11.877, 8.824, 6.067], [12.393, 0.032, 11.545], [4.353, 11.614, 4.007], [4.487, 5.848, 10.144], [8.248, 2.625, 2.032], [10.889, 3.046, 13.206], [11.373, 3.143, 9.353], [7.929, 13.682, 4.095], [10.224, 0.225, 7.045], [9.883, 5.433, 4.654], [4.29, 9.703, 12.218], [5.412, 11.18, 7.437], [4.003, 1.25, 2.641], [1.465, 11.851, 7.384], [9.364, 8.821, 8.983], [9.937, 10.699, 2.354], [8.254, 10.099, 5.926], [4.29, 5.887, 13.59], [2.677, 12.997, 10.883], [0.485, 3.195, 11.705], [10.027, 6.594, 1.268], [7.473, 5.429, 7.668], [9.713, 12.049, 10.148], [7.034, 6.96, 3.589], [13.482, 5.055, 0.243], [5.827, 1.702, 13.106], [11.231, 0.313, 1.971], [12.799, 3.476, 5.483], [0.178, 1.981, 1.707], [6.407, 13.495, 10.399]]}}, "run_times": ["melt and quench on a learned NEP in LAMMPS, and an anneal on PET-MAD-S 1.6, 6 runs (97 to 103 atoms): 1,779 to 1,918 s each on 4 vCPUs (AMD EPYC).", "r²SCAN+rVV10 relaxation in VASP, 6 runs (97 to 103 atoms): 449 to 1,033 s each on 16 vCPUs (AMD EPYC, Intel Xeon).", "r²SCAN response to a field in VASP, 3 runs (97 to 103 atoms): 2,469 to 2,919 s each on 16 vCPUs (AMD EPYC).", "r²SCAN+rVV10 force constants in VASP, 3 runs (97 to 103 atoms): 417 to 787 s each on 16 vCPUs (AMD EPYC, Intel Xeon).", "r²SCAN+rVV10 elastic constants in VASP, 6 runs (97 to 103 atoms): 646 to 1,261 s each on 16 vCPUs (AMD EPYC, Intel Xeon).", "HSE06 levels in VASP, 4 runs (97 to 103 atoms): 203 to 239 s each on 16 vCPUs (AMD EPYC).", "r²SCAN optical spectrum in VASP, 4 runs (97 to 103 atoms): 373 to 829 s each on 16 vCPUs (AMD EPYC, Intel Xeon).", "r²SCAN response to a field in VASP, with no result: 7,789 s on 16 vCPUs (AMD EPYC)."]}